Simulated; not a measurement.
{"formula": "Cu8Au2Ge", "space_group": "C2/m", "property": "optical response and colour of a metal", "method": {"name": "r²SCAN", "program": "dft", "known_error": "In our tests on 21 metals, its reflectance near 633 nm missed the measured one by 4 percentage points in the median, but by 19 to 28 in copper, TiN and AuAl₂, and in an earlier test by 38 in VN."}, "notes": ["The spectrum is that of independent particles, without local fields or spin–orbit coupling. The free electrons' damping isn't calculated, but taken as 0.1 eV. The transitions between bands are smeared by 0.1 eV, and their lifetimes, which would smooth peaks and dips, are left out.", "A reflectance is a flat surface's at normal incidence, and the colour is that of its mirror reflection in daylight. They and ε are means over polarisations. The film is free-standing and has that mean ε, and the sunlight is AM1.5G. The sphere is far smaller than the wavelength, and a value for a range is a mean over photon energy.", "r²SCAN puts the filled d bands of Cu too high, so any transitions from them begin too low, in a true metal by some tenths of an eV.", "The lowest plasmon is taken as the first energy at which ε₁ rises through zero with an ε₂ under 2, or under 5 if that zero is sharp."], "structure": {"cell": {"a": 12.915, "b": 5.24, "c": 4.531, "beta": 102.02}, "sites": [["Cu", "4g", 0, 0.2402, 0], ["Cu", "4i", 0.1664, 0, 0.2738], ["Cu", "8j", 0.1625, 0.2467, 0.7782], ["Au", "4i", 0.3381, 0, 0.7194], ["Ge", "2c", 0, 0, 0.5]], "relaxed_in": "r²SCAN", "starting_structure": "a calculated one from the Alexandria database"}, "values": {"unscreened_plasma_energy_of_free_electrons_eV": 5.83, "least_unscreened_plasma_energy_over_polarisations_eV": 5.11, "polarisation_of_plasmon_and_onset": "in the direction in which the crystal conducts best", "lowest_plasmon_eV": null, "interband_onset_eV": null, "reflectance_percent": {"450 nm": 60, "550 nm": 67, "633 nm": 70, "650 nm": 71}, "permittivity_at_633_nm": {"ε1": -13, "ε2": 15}, "interband_ε2": {"0.5 eV": 129, "0.75 eV": 52, "1 eV": 35, "1.25 eV": 26, "1.5 eV": 19, "2 eV": 14, "3 eV": 8.2, "5 eV": 5.6}, "plasmonic_quality_−ε1/ε2_at_633_nm": 0.87, "colour_CIELAB": {"L*": 86, "a*": 0, "b*": 6, "C*": 6}, "sunlight_absorbed_by_an_opaque_piece_percent": 26, "daylight_through_a_10_nm_film_percent": 29, "width_of_hyperbolic_range_eV": 0.0, "absorption_of_a_small_sphere_in_water_um2_per_um3": {"400 to 700 nm": 21, "700 to 1350 nm": 3.3}, "mean_interband_ε2_from_800_to_2500_nm": 44}, "ground_state": {"method": "r²SCAN", "program": "dft", "energy_above_hull_meV_per_atom": 75, "magnetic_order": "none"}, "notes_on_the_results": {"notes": ["The free electrons' plasma energy is 5.83 eV (6.5 at 27° from c, 5.8 at 39° from a and 5.1 along b). The plasmon is given for light polarised in the direction in which the crystal conducts best. That polarisation's ε₁ first rises through zero at 9.91 eV, but with an ε₂ of 2.1 that is too damped to count as a plasmon. With such a loss a zero counts only if its width is under a fifth of its energy, and this one's width is 9.32 eV. That polarisation has no plasmon up to 21 eV.", "For light polarised in the direction in which the crystal conducts best, the ε₂ of the transitions between bands is already over 1 at 0.3 eV, the lowest energy that is looked at, so no onset is given.", "At 633 nm, depending on the polarisation, the reflectance runs from 68 to 71%, a contrast of 3 points.", "The absorption of a small sphere of it in water has no strong, clear peak between 0.5 and 5 eV, but rises to 87 μm² per μm³ by 5 eV. The sphere's plasmon needs ε₁ near −3.5 and a small ε₂."]}, "run_times": {"this_property": ["r²SCAN single point with independent-particle optics (11 atoms, 450 k-points, 151 bands, k·p interpolation between the k-points): 45 s on 16 vCPUs (AMD EPYC)."]}}